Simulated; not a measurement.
{"material": "amorphous Sr₀.₈Hf₀.₂O₀.₇₃N₀.₃₁ on SiGe", "family": "amorphous insulators on silicon, germanium and other cubic channels", "design": {"channel": "SiGe", "host": "Sr", "guest": "Hf", "share": 0.2, "nitrogen": 0.3}, "what": "one periodic stack of amorphous Sr₀.₈Hf₀.₂O₀.₇₃N₀.₃₁ and SiGe(001), with two interfaces", "formula": "Hf12Sr47Ge44N22O54Si44", "method": "A stack is periodic, with two abrupt interfaces on SiGe(001), and has no native oxide, interlayer, hydrogen or fixed charge. The insulator has just enough extra anions to take the electrons of the faces' cut bonds. The channel is an unstrained, ordered cell of eight atoms, and not a random alloy. The insulator was melted and quenched between the faces by the learned potential PET-MAD, with every mass set to 25 u, under restraints that keep the channel whole, its back bonds free of anions, the anions apart and the film unpolarised. Then r²SCAN relaxed it for up to about eight steps at one k-point, with the channel's inner planes held, and lined up the two sides by the potentials at their atoms. The insulator's edges are medians over 6 cells of the glass alone, which PET-MAD quenched and r²SCAN relaxed. They are from PBE0 with 1/ε∞ of exact exchange, in one snapshot of PET-MAD's zero-point and 300 K vibrations. The channel's edges are HSE06's at r²SCAN's lattice, with the valence edge raised as spin–orbit coupling raises r²SCAN's. The code is our DFT code, but for the channel's lattice and spin–orbit shift and the glass's ε∞, which are VASP's.", "check_against_measurements": {"summary": "This method failed its check, against internal photoemission from one group on 12 channels and photoemission from seven groups on silicon. Between channels, a change in the insulator's conduction edge over the channel's valence edge was 0.68 eV off (root mean square), where 0.5 was allowed and predicting no change gives 0.70. A change of insulator was 0.69 eV off for electrons, against 0.64, and 0.87 for holes, against 0.92. Without silica, both were about twice as far off as predicting no change. Against internal photoemission, the conduction edges of insulators other than silica lay 0.5 eV too low on silicon, on average, and 0.5 eV too high on germanium. Barriers for holes were 0.7 eV too high on average, and Al₂O₃'s and HfO₂'s on silicon 0.9 to 2.3 eV too high. Nine of the alloy channels weren't compared, SiGe among them. The channel's gap, which the barrier for electrons subtracts, is unchecked, as are the density, the permittivity and the bonds.", "properties": {}}, "caveats": ["The potential feels no long-range field, and it sets where the ions near the interface end up, and so the interface's dipole. Melting eight pairs again in r²SCAN moved their mean barriers by up to 0.7 eV, and the standard errors leave that out.", "A stack has a gap if r²SCAN gives it over 0.3 eV at its one k-point. The others are averaged in, and the mean is unsound if they are the majority.", "By our own rule, a cell is partly crystallised if its cations' strongest Bragg peak is over half a perfect crystal's. Glassy ones have 0.15 to 0.4 of it, and some lie between.", "The hybrid's gaps of these glasses can miss those of real films by about 2 eV either way. Silica's is 9.9 eV against a measured 8.9 (Afanas'ev and Stesmans, 2000)."], "this_stack": {"electron_barrier_ev": null, "hole_barrier_ev": null, "r2scan_gap_at_one_k_point_ev": 0.139}, "mean_of_all_stacks": {"electron_barrier_ev": null, "hole_barrier_ev": null, "percent_with_a_gap": 30.0}, "partly_crystallised": false, "strongest_bragg_peak_of_the_cations": 0.279, "mean_atom_of_the_channel_faces": {"bonds_to_insulator_anions": 1.812, "bonds_to_insulator_cations": 0.0, "bonds_along_the_face": 0.125, "share_with_under_four_bonds": 0.062}, "largest_force_left_ev_angstrom": 0.164, "quench_ps": 13.8, "structure_from_learned_potential": {"lattice_angstrom": [[11.106, 0.0, 0.0], [0.0, 11.106, 0.0], [0.0, 0.0, 36.395]], "sites_fractional": [["Si", 0.9781, 0.9826, 0.3861], ["Ge", 0.3021, 0.2941, 0.3803], ["Si", 0.0107, 0.535, 0.3826], ["Ge", 0.2221, 0.7382, 0.3816], ["Si", 0.5288, 0.0196, 0.3875], ["Ge", 0.7414, 0.2183, 0.3837], ["Si", 0.466, 0.4583, 0.3789], ["Ge", 0.7651, 0.7854, 0.3804], ["Si", 0.1237, 0.3813, 0.3463], ["Ge", 0.3878, 0.1248, 0.3458], ["Si", 0.1149, 0.8817, 0.3441], ["Ge", 0.3769, 0.6246, 0.3449], ["Si", 0.6249, 0.368, 0.345], ["Ge", 0.8853, 0.1206, 0.343], ["Si", 0.617, 0.8847, 0.3431], ["Ge", 0.8754, 0.6353, 0.3424], ["Si", 0.0069, 0.252, 0.3066], ["Ge", 0.2487, 0.0045, 0.3073], ["Si", 0.0042, 0.7526, 0.3047], ["Ge", 0.2463, 0.5026, 0.3058], ["Si", 0.5056, 0.2476, 0.3053], ["Ge", 0.7483, 0.0029, 0.3052], ["Si", 0.503, 0.7495, 0.3063], ["Ge", 0.7465, 0.5013, 0.3068], ["Si", 0.1223, 0.125, 0.267], ["Ge", 0.3778, 0.375, 0.267], ["Si", 0.1223, 0.625, 0.267], ["Ge", 0.3778, 0.875, 0.267], ["Si", 0.6223, 0.125, 0.267], ["Ge", 0.8778, 0.375, 0.267], ["Si", 0.6223, 0.625, 0.267], ["Ge", 0.8778, 0.875, 0.267], ["Si", 0.0027, 0.0, 0.2289], ["Ge", 0.2472, 0.25, 0.2289], ["Si", 0.0027, 0.5, 0.2289], ["Ge", 0.2472, 0.75, 0.2289], ["Si", 0.5027, 0.0, 0.2289], ["Ge", 0.7472, 0.25, 0.2289], ["Si", 0.5027, 0.5, 0.2289], ["Ge", 0.7472, 0.75, 0.2289], ["Si", 0.1223, 0.375, 0.1907], ["Ge", 0.3778, 0.125, 0.1907], ["Si", 0.1223, 0.875, 0.1907], ["Ge", 0.3778, 0.625, 0.1907], ["Si", 0.6223, 0.375, 0.1907], ["Ge", 0.8778, 0.125, 0.1907], ["Si", 0.6223, 0.875, 0.1907], ["Ge", 0.8778, 0.625, 0.1907], ["Si", 0.0027, 0.25, 0.1526], ["Ge", 0.2472, 0.0, 0.1526], ["Si", 0.0027, 0.75, 0.1526], ["Ge", 0.2472, 0.5, 0.1526], ["Si", 0.5027, 0.25, 0.1526], ["Ge", 0.7472, 0.0, 0.1526], ["Si", 0.5027, 0.75, 0.1526], ["Ge", 0.7472, 0.5, 0.1526], ["Si", 0.1223, 0.125, 0.1144], ["Ge", 0.3778, 0.375, 0.1144], ["Si", 0.1223, 0.625, 0.1144], ["Ge", 0.3778, 0.875, 0.1144], ["Si", 0.6223, 0.125, 0.1144], ["Ge", 0.8778, 0.375, 0.1144], ["Si", 0.6223, 0.625, 0.1144], ["Ge", 0.8778, 0.875, 0.1144], ["Si", 0.0035, 0.0015, 0.074], ["Ge", 0.2414, 0.2525, 0.0751], ["Si", 0.0015, 0.5061, 0.0768], ["Ge", 0.2501, 0.7476, 0.0747], ["Si", 0.5073, 0.996, 0.075], ["Ge", 0.7499, 0.2437, 0.0751], ["Si", 0.504, 0.4985, 0.0777], ["Ge", 0.7489, 0.7507, 0.0762], ["Si", 0.1152, 0.3879, 0.037], ["Ge", 0.3813, 0.1269, 0.0389], ["Si", 0.1143, 0.8634, 0.0354], ["Ge", 0.3949, 0.6285, 0.0385], ["Si", 0.6166, 0.3681, 0.04], ["Ge", 0.8847, 0.1313, 0.0331], ["Si", 0.6303, 0.8693, 0.0348], ["Ge", 0.8862, 0.6353, 0.038], ["Si", 0.9686, 0.3041, 0.9965], ["Ge", 0.2439, 0.9992, 0.0044], ["Si", 0.976, 0.763, 0.9906], ["Ge", 0.2722, 0.4914, 0.0025], ["Si", 0.4746, 0.276, 0.9992], ["Ge", 0.7798, 0.9735, 0.9955], ["Si", 0.5464, 0.7117, 0.996], ["Ge", 0.741, 0.5084, 0.0081], ["O", 0.5039, 0.9824, 0.8898], ["Sr", 0.7305, 0.4537, 0.4447], ["Sr", 0.8837, 0.1668, 0.5714], ["N", 0.8867, 0.8718, 0.9729], ["N", 0.4439, 0.0776, 0.7167], ["O", 0.0329, 0.2644, 0.958], ["O", 0.7489, 0.7479, 0.8606], ["O", 0.5124, 0.7164, 0.6549], ["Sr", 0.5228, 0.6213, 0.7128], ["O", 0.5817, 0.9227, 0.6162], ["O", 0.4408, 0.2449, 0.6476], ["Sr", 0.0466, 0.2927, 0.4318], ["Sr", 0.9868, 0.9924, 0.7561], ["N", 0.9635, 0.8029, 0.6955], ["Sr", 0.9753, 0.5391, 0.6804], ["O", 0.0404, 0.1558, 0.7184], ["O", 0.345, 0.8034, 0.5977], ["Sr", 0.8953, 0.7231, 0.4533], ["O", 0.4638, 0.7696, 0.9635], ["Sr", 0.8268, 0.6919, 0.7453], ["Sr", 0.8909, 0.2262, 0.6742], ["O", 0.2095, 0.0056, 0.6417], ["N", 0.3787, 0.5298, 0.8034], ["Sr", 0.9907, 0.5237, 0.5251], ["O", 0.714, 0.697, 0.6015], ["Sr", 0.2445, 0.4994, 0.7406], ["N", 0.6068, 0.3552, 0.4969], ["Sr", 0.9343, 0.5545, 0.8336], ["Sr", 0.7968, 0.6632, 0.9192], ["Sr", 0.0153, 0.0467, 0.9428], ["O", 0.4012, 0.5956, 0.4887], ["Sr", 0.1753, 0.2518, 0.5272], ["Sr", 0.7419, 0.8824, 0.5531], ["O", 0.1773, 0.5252, 0.5801], ["O", 0.4713, 0.5675, 0.5886], ["Hf", 0.4952, 0.2463, 0.6995], ["Sr", 0.2886, 0.1274, 0.7656], ["Sr", 0.2063, 0.7383, 0.8105], ["O", 0.1376, 0.4107, 0.4838], ["O", 0.9169, 0.3992, 0.6314], ["Sr", 0.283, 0.2411, 0.9337], ["Sr", 0.2572, 0.0106, 0.4406], ["O", 0.101, 0.731, 0.5096], ["N", 0.6778, 0.2514, 0.7], ["O", 0.5078, 0.4968, 0.4199], ["Sr", 0.7068, 0.4864, 0.6233], ["O", 0.6356, 0.2979, 0.5836], ["N", 0.3794, 0.3871, 0.8859], ["Hf", 0.087, 0.3901, 0.6049], ["O", 0.1637, 0.0254, 0.5096], ["Sr", 0.4214, 0.8678, 0.7485], ["N", 0.6687, 0.4876, 0.7752], ["Hf", 0.5909, 0.2314, 0.5342], ["N", 0.8699, 0.8914, 0.4033], ["O", 0.8782, 0.4878, 0.8934], ["Sr", 0.7262, 0.2563, 0.9382], ["Sr", 0.611, 0.5677, 0.5269], ["O", 0.7247, 0.0408, 0.9535], ["O", 0.9488, 0.0265, 0.8784], ["Sr", 0.5001, 0.9896, 0.9558], ["O", 0.6275, 0.7862, 0.748], ["O", 0.9103, 0.3881, 0.7272], ["O", 0.4311, 0.843, 0.8127], ["Sr", 0.6303, 0.1249, 0.63], ["O", 0.8061, 0.5843, 0.4954], ["Sr", 0.5003, 0.2027, 0.8622], ["O", 0.5546, 0.7759, 0.5431], ["Hf", 0.7267, 0.4159, 0.7258], ["N", 0.6462, 0.6054, 0.9771], ["O", 0.0517, 0.0577, 0.4172], ["N", 0.1136, 0.6307, 0.3988], ["N", 0.2841, 0.7044, 0.7046], ["O", 0.7046, 0.707, 0.4194], ["Sr", 0.407, 0.381, 0.4696], ["O", 0.0978, 0.1078, 0.8069], ["Sr", 0.2195, 0.2036, 0.6664], ["O", 0.5234, 0.2127, 0.9613], ["O", 0.0242, 0.6871, 0.9553], ["Sr", 0.2772, 0.0288, 0.5804], ["Sr", 0.3078, 0.6672, 0.5454], ["Sr", 0.0621, 0.4827, 0.9244], ["Hf", 0.3352, 0.5369, 0.8584], ["Sr", 0.7225, 0.7933, 0.6614], ["O", 0.2742, 0.2414, 0.4268], ["N", 0.7392, 0.5565, 0.6917], ["O", 0.7121, 0.0954, 0.5283], ["O", 0.7032, 0.1801, 0.8794], ["O", 0.408, 0.2157, 0.5386], ["N", 0.3698, 0.3729, 0.9852], ["Sr", 0.296, 0.6144, 0.6396], ["Sr", 0.646, 0.1097, 0.7617], ["O", 0.9934, 0.3412, 0.5565], ["N", 0.1873, 0.2425, 0.5983], ["N", 0.0615, 0.6591, 0.7634], ["N", 0.488, 0.2264, 0.7959], ["O", 0.1625, 0.1838, 0.8821], ["Sr", 0.3837, 0.9063, 0.6614], ["Sr", 0.1885, 0.3293, 0.8305], ["Sr", 0.0114, 0.9345, 0.6379], ["O", 0.1744, 0.3121, 0.763], ["O", 0.9374, 0.4837, 0.4177], ["O", 0.1604, 0.4394, 0.6575], ["Hf", 0.0415, 0.8979, 0.52], ["Hf", 0.5002, 0.4039, 0.7815], ["Sr", 0.2015, 0.6088, 0.4612], ["O", 0.2763, 0.7889, 0.4254], ["O", 0.8587, 0.1569, 0.7775], ["Hf", 0.1124, 0.0382, 0.8568], ["O", 0.1515, 0.5475, 0.8589], ["N", 0.2447, 0.0069, 0.9562], ["O", 0.8529, 0.3929, 0.9835], ["Hf", 0.5282, 0.7503, 0.5977], ["O", 0.8433, 0.0781, 0.6298], ["O", 0.1921, 0.9046, 0.7569], ["Hf", 0.9964, 0.2763, 0.7616], ["Sr", 0.4576, 0.5302, 0.9369], ["Sr", 0.8709, 0.2186, 0.8435], ["O", 0.889, 0.9043, 0.4939], ["Sr", 0.7697, 0.0596, 0.4583], ["Hf", 0.1255, 0.7717, 0.7245], ["Sr", 0.4914, 0.727, 0.4389], ["O", 0.9831, 0.3626, 0.8109], ["O", 0.2448, 0.5591, 0.9583], ["O", 0.4651, 0.9493, 0.4209], ["N", 0.456, 0.404, 0.7265], ["Hf", 0.3978, 0.8605, 0.8651], ["Sr", 0.7349, 0.9601, 0.8863], ["Sr", 0.24, 0.7666, 0.9364], ["Sr", 0.3959, 0.3552, 0.5931], ["N", 0.4043, 0.6866, 0.883], ["Sr", 0.5946, 0.6853, 0.816], ["N", 0.2186, 0.8935, 0.8666], ["O", 0.8214, 0.2528, 0.4257], ["O", 0.9838, 0.9307, 0.5695], ["N", 0.6346, 0.1129, 0.4027]]}, "structure_after_r2scan": {"lattice_angstrom": [[11.106, 0.0, 0.0], [0.0, 11.106, 0.0], [0.0, 0.0, 36.395]], "sites_fractional": [["Si", 0.9768, 0.9799, 0.3864], ["Ge", 0.2996, 0.2928, 0.38], ["Si", 0.0079, 0.5321, 0.3831], ["Ge", 0.2223, 0.7364, 0.3812], ["Si", 0.5276, 0.0147, 0.3879], ["Ge", 0.7393, 0.216, 0.3844], ["Si", 0.4635, 0.4559, 0.3794], ["Ge", 0.7624, 0.7827, 0.3815], ["Si", 0.1212, 0.3789, 0.3459], ["Ge", 0.3849, 0.1224, 0.3455], ["Si", 0.1148, 0.8805, 0.3437], ["Ge", 0.3781, 0.6228, 0.3445], ["Si", 0.6238, 0.3673, 0.3452], ["Ge", 0.8838, 0.1199, 0.3428], ["Si", 0.6169, 0.8815, 0.3428], ["Ge", 0.8716, 0.6322, 0.3426], ["Si", 0.0056, 0.2512, 0.3062], ["Ge", 0.2476, 0.0023, 0.3068], ["Si", 0.0017, 0.7511, 0.3053], ["Ge", 0.2449, 0.5009, 0.306], ["Si", 0.5049, 0.2458, 0.3057], ["Ge", 0.7475, 0.0011, 0.3053], ["Si", 0.502, 0.7488, 0.3059], ["Ge", 0.7446, 0.499, 0.3064], ["Si", 0.1223, 0.125, 0.267], ["Ge", 0.3778, 0.375, 0.267], ["Si", 0.1223, 0.625, 0.267], ["Ge", 0.3778, 0.875, 0.267], ["Si", 0.6223, 0.125, 0.267], ["Ge", 0.8778, 0.375, 0.267], ["Si", 0.6223, 0.625, 0.267], ["Ge", 0.8778, 0.875, 0.267], ["Si", 0.0027, 0.0, 0.2289], ["Ge", 0.2472, 0.25, 0.2289], ["Si", 0.0027, 0.5, 0.2289], ["Ge", 0.2472, 0.75, 0.2289], ["Si", 0.5027, 0.0, 0.2289], ["Ge", 0.7472, 0.25, 0.2289], ["Si", 0.5027, 0.5, 0.2289], ["Ge", 0.7472, 0.75, 0.2289], ["Si", 0.1223, 0.375, 0.1907], ["Ge", 0.3778, 0.125, 0.1907], ["Si", 0.1223, 0.875, 0.1907], ["Ge", 0.3778, 0.625, 0.1907], ["Si", 0.6223, 0.375, 0.1907], ["Ge", 0.8778, 0.125, 0.1907], ["Si", 0.6223, 0.875, 0.1907], ["Ge", 0.8778, 0.625, 0.1907], ["Si", 0.0027, 0.25, 0.1526], ["Ge", 0.2472, 0.0, 0.1526], ["Si", 0.0027, 0.75, 0.1526], ["Ge", 0.2472, 0.5, 0.1526], ["Si", 0.5027, 0.25, 0.1526], ["Ge", 0.7472, 0.0, 0.1526], ["Si", 0.5027, 0.75, 0.1526], ["Ge", 0.7472, 0.5, 0.1526], ["Si", 0.1223, 0.125, 0.1144], ["Ge", 0.3778, 0.375, 0.1144], ["Si", 0.1223, 0.625, 0.1144], ["Ge", 0.3778, 0.875, 0.1144], ["Si", 0.6223, 0.125, 0.1144], ["Ge", 0.8778, 0.375, 0.1144], ["Si", 0.6223, 0.625, 0.1144], ["Ge", 0.8778, 0.875, 0.1144], ["Si", 0.0016, 0.0017, 0.0745], ["Ge", 0.2413, 0.2518, 0.0754], ["Si", 0.0011, 0.5054, 0.0773], ["Ge", 0.25, 0.7481, 0.0754], ["Si", 0.5059, 0.9961, 0.0755], ["Ge", 0.7486, 0.2447, 0.0757], ["Si", 0.5021, 0.4992, 0.0779], ["Ge", 0.7482, 0.7509, 0.0766], ["Si", 0.114, 0.386, 0.0376], ["Ge", 0.3817, 0.1267, 0.0391], ["Si", 0.1112, 0.8611, 0.0366], ["Ge", 0.3913, 0.6279, 0.0385], ["Si", 0.6136, 0.3662, 0.0405], ["Ge", 0.8801, 0.1302, 0.0336], ["Si", 0.6267, 0.8683, 0.0356], ["Ge", 0.8842, 0.6331, 0.0387], ["Si", 0.965, 0.3014, 0.998], ["Ge", 0.2404, 0.9981, 0.0054], ["Si", 0.9726, 0.7628, 0.9923], ["Ge", 0.2692, 0.4893, 0.003], ["Si", 0.4718, 0.2756, 0.9993], ["Ge", 0.7743, 0.9725, 0.9965], ["Si", 0.543, 0.7113, 0.9968], ["Ge", 0.7371, 0.5071, 0.0096], ["O", 0.4909, 0.974, 0.8907], ["Sr", 0.7237, 0.4477, 0.4451], ["Sr", 0.8317, 0.2133, 0.5777], ["N", 0.8825, 0.8708, 0.9753], ["N", 0.4212, 0.0749, 0.7145], ["O", 0.0276, 0.2612, 0.9592], ["O", 0.737, 0.7395, 0.8621], ["O", 0.5, 0.6738, 0.6537], ["Sr", 0.5031, 0.6095, 0.7157], ["O", 0.5525, 0.906, 0.623], ["O", 0.4283, 0.2579, 0.6474], ["Sr", 0.0434, 0.2877, 0.4315], ["Sr", 0.9723, 0.9818, 0.7568], ["N", 0.9454, 0.7879, 0.6951], ["Sr", 0.9481, 0.5257, 0.6759], ["O", 0.0265, 0.1471, 0.72], ["O", 0.3288, 0.7819, 0.6001], ["Sr", 0.8864, 0.7189, 0.4555], ["O", 0.4631, 0.7686, 0.9637], ["Sr", 0.8122, 0.683, 0.7455], ["Sr", 0.8702, 0.2084, 0.6756], ["O", 0.1865, 0.9871, 0.6455], ["N", 0.3571, 0.5164, 0.8053], ["Sr", 0.9872, 0.5116, 0.5226], ["O", 0.6992, 0.6929, 0.6039], ["Sr", 0.2187, 0.49, 0.7414], ["N", 0.6049, 0.3511, 0.4963], ["Sr", 0.9179, 0.5429, 0.8366], ["Sr", 0.7905, 0.6649, 0.9219], ["Sr", 0.0064, 0.0429, 0.9433], ["O", 0.3952, 0.5916, 0.4891], ["Sr", 0.1614, 0.2319, 0.5262], ["Sr", 0.7274, 0.8829, 0.5542], ["O", 0.1775, 0.5012, 0.58], ["O", 0.4659, 0.5548, 0.5859], ["Hf", 0.4759, 0.2456, 0.6995], ["Sr", 0.2698, 0.1227, 0.765], ["Sr", 0.1929, 0.73, 0.8099], ["O", 0.1368, 0.4016, 0.4828], ["O", 0.8981, 0.3638, 0.628], ["Sr", 0.2705, 0.2402, 0.9348], ["Sr", 0.2552, 0.0067, 0.4401], ["O", 0.0891, 0.718, 0.5045], ["N", 0.6596, 0.2456, 0.7018], ["O", 0.5004, 0.4927, 0.4208], ["Sr", 0.6506, 0.4881, 0.6282], ["O", 0.6138, 0.2809, 0.5822], ["N", 0.3658, 0.3818, 0.888], ["Hf", 0.076, 0.3709, 0.6039], ["O", 0.1567, 0.0108, 0.5048], ["Sr", 0.4079, 0.8669, 0.7493], ["N", 0.6444, 0.4801, 0.7758], ["Hf", 0.5717, 0.2243, 0.5312], ["N", 0.8684, 0.8882, 0.4029], ["O", 0.8642, 0.4863, 0.8982], ["Sr", 0.7239, 0.2568, 0.9377], ["Sr", 0.6028, 0.5631, 0.5271], ["O", 0.7195, 0.0371, 0.9542], ["O", 0.9368, 0.0144, 0.8797], ["Sr", 0.4943, 0.9909, 0.956], ["O", 0.615, 0.7905, 0.7406], ["O", 0.897, 0.379, 0.7272], ["O", 0.4252, 0.8323, 0.8129], ["Sr", 0.6003, 0.1101, 0.6318], ["O", 0.7989, 0.5784, 0.4953], ["Sr", 0.4861, 0.1953, 0.8634], ["O", 0.545, 0.7745, 0.545], ["Hf", 0.7141, 0.4066, 0.7278], ["N", 0.6427, 0.6047, 0.979], ["O", 0.0494, 0.0554, 0.4173], ["N", 0.113, 0.6286, 0.3962], ["N", 0.2685, 0.6941, 0.7047], ["O", 0.6984, 0.7063, 0.4199], ["Sr", 0.3949, 0.3738, 0.4716], ["O", 0.078, 0.0964, 0.8082], ["Sr", 0.2059, 0.1896, 0.6665], ["O", 0.5228, 0.2131, 0.9618], ["O", 0.0198, 0.688, 0.9568], ["Sr", 0.2351, 0.9957, 0.5836], ["Sr", 0.2959, 0.6521, 0.5463], ["Sr", 0.0519, 0.4813, 0.9269], ["Hf", 0.3168, 0.5283, 0.8602], ["Sr", 0.6983, 0.7835, 0.666], ["O", 0.2696, 0.2403, 0.4257], ["N", 0.722, 0.5452, 0.6933], ["O", 0.689, 0.0857, 0.5263], ["O", 0.6903, 0.1716, 0.8806], ["O", 0.3898, 0.2292, 0.53], ["N", 0.3662, 0.3712, 0.9856], ["Sr", 0.2844, 0.5916, 0.6412], ["Sr", 0.6246, 0.0984, 0.7601], ["O", 0.9858, 0.3317, 0.5542], ["N", 0.1769, 0.2245, 0.5978], ["N", 0.0464, 0.6533, 0.764], ["N", 0.4697, 0.2143, 0.7967], ["O", 0.1521, 0.1686, 0.8837], ["Sr", 0.36, 0.8818, 0.6634], ["Sr", 0.1677, 0.3185, 0.8324], ["Sr", 0.9872, 0.919, 0.6379], ["O", 0.1542, 0.3046, 0.766], ["O", 0.9382, 0.4841, 0.4192], ["O", 0.1358, 0.4237, 0.6568], ["Hf", 0.0401, 0.8846, 0.5184], ["Hf", 0.4774, 0.3922, 0.7823], ["Sr", 0.1985, 0.5999, 0.459], ["O", 0.2749, 0.7851, 0.4251], ["O", 0.8393, 0.145, 0.776], ["Hf", 0.0994, 0.0262, 0.8575], ["O", 0.1332, 0.5362, 0.8619], ["N", 0.2386, 0.0046, 0.9573], ["O", 0.8508, 0.3917, 0.9857], ["Hf", 0.5139, 0.7402, 0.5988], ["O", 0.8153, 0.0637, 0.6279], ["O", 0.1791, 0.8947, 0.7568], ["Hf", 0.9789, 0.2667, 0.7621], ["Sr", 0.452, 0.5287, 0.9373], ["Sr", 0.8519, 0.1961, 0.841], ["O", 0.876, 0.8981, 0.4989], ["Sr", 0.7624, 0.0601, 0.4611], ["Hf", 0.1095, 0.7625, 0.724], ["Sr", 0.4857, 0.7218, 0.4398], ["O", 0.9607, 0.3497, 0.8124], ["O", 0.2392, 0.5582, 0.9594], ["O", 0.4653, 0.9459, 0.4216], ["N", 0.4252, 0.3943, 0.7284], ["Hf", 0.3875, 0.8523, 0.8648], ["Sr", 0.7205, 0.9523, 0.887], ["Sr", 0.2315, 0.7647, 0.9366], ["Sr", 0.376, 0.345, 0.5892], ["N", 0.395, 0.6787, 0.8829], ["Sr", 0.5801, 0.6674, 0.8202], ["N", 0.2078, 0.8825, 0.8665], ["O", 0.8191, 0.2503, 0.4262], ["O", 0.0327, 0.8992, 0.571], ["N", 0.6352, 0.1074, 0.402]]}, "definitions": "The barrier for holes is the channel's valence edge less the insulator's, and that for electrons is the insulator's conduction edge less the channel's. By our own rule, the glass's valence edge passes over one filled level for every 20 anions, which in oxides usually puts it 0.2 to 0.7 eV under the highest, and with nitrogen can put it further. Its conduction edge passes over up to as many empty levels that are spread over fewer than ten atoms.", "notes_on_the_results": {"why_null": "Most of this design's stacks have no gap, so charge can cross their interfaces and pin the line-up. The mean barriers are left null, as are those of each stack with no gap."}, "run_times": ["r²SCAN and HSE06 on the channel's crystal in our DFT code (8 atoms): 40 s on 16 vCPUs (AMD EPYC).", "melt, quench and vibrations of the glass with PET-MAD, 6 runs (102 atoms): 1,720 to 3,117 s each on 4 vCPUs (AMD EPYC).", "r²SCAN relaxation of the glass in our DFT code, 6 runs (102 atoms): 354 to 1,417 s each on 16 vCPUs (Intel Xeon).", "levels of the glass in our DFT code, once with HSE06 and twice with dielectric-dependent PBE0, 6 runs (102 atoms): 553 to 1,853 s each on 16 vCPUs (AMD EPYC, Intel Xeon).", "melt and quench of the insulator on the channel with PET-MAD, 10 runs (223 atoms): 496 to 1,377 s each on 16 vCPUs (AMD EPYC, Intel Xeon).", "r²SCAN relaxation of the stack in our DFT code, 10 runs (223 atoms): 340 to 1,038 s each on 16 vCPUs (AMD EPYC, Intel Xeon)."]}